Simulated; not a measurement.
{"formula": "C10H11Cl5N2Re", "space_group": "P2_1/m", "property": "effective masses", "method": {"name": "r²SCAN+rVV10 without spin–orbit coupling or phonons, as the bare bands' conductivity masses, averaged over each edge's carriers at 300 K", "program": "The DFT code and BoltzTraP2 26.3.1"}, "notes": ["A carrier's mass is the harmonic mean over directions.", "The distance to the next band is the least at one k-point, among the states within 0.1 eV of the edge.", "The masses are averaged over magnetic domains.", "Spin–orbit coupling on its heavy atoms can change the masses markedly.", "The moments are held in their order, which a real crystal may have lost at 300 K. Another order, even of nearly the same energy, can halve or double a heavy mass.", "Values are capped at 50 mₑ. A heavier mass is only rough, and the interpolation's noise can make it far too light.", "The remaining notes are on the crystal's structure and ground state.", "Without a U, the gap in r²SCAN+rVV10 of a compound with moments on an open d shell can be several times too narrow.", "With spin–orbit coupling a gap in r²SCAN+rVV10 is usually too narrow, so it needn't be nearer the real one than the gap without.", "The magnetic orders were compared without spin–orbit coupling, which is strong on Re, and can change which is lowest.", "r²SCAN+rVV10 can choose the wrong magnetic order, or give one to a crystal that really has none."], "caution": "Some of these results are doubtful; see the notes after them.", "values": {"electron_mass_mₑ": "over 50", "electron_masses_by_direction_mₑ": {"at 20° from the normal to the bc plane": 37, "along b": "over 50", "at 20° from c": "over 50"}, "electron_density_of_states_mass_mₑ": 11, "effective_density_of_conduction_states_at_300_K_per_cm3": 9.2e+20, "distance_to_the_next_conduction_band_of_its_spin_eV": 0.01, "hole_mass_mₑ": 18, "hole_masses_by_direction_mₑ": {"along b": 6.1, "at 7° from the normal to the ab plane": "over 50", "at 7° from a": "over 50"}, "hole_density_of_states_mass_mₑ": 13, "effective_density_of_valence_states_at_300_K_per_cm3": 1.2e+21, "distance_to_the_next_valence_band_of_its_spin_eV": 0.0}, "structure": {"cell": {"a": 7.158, "b": 6.889, "c": 15.051, "beta": 103.03}, "sites": [["N", "2e", 0.151, 0.25, 0.3456], ["N", "2e", 0.324, 0.25, 0.9025], ["H", "2e", 0.0608, 0.25, 0.2824], ["H", "2e", 0.1261, 0.25, 0.9839], ["H", "2e", 0.1337, 0.25, 0.5643], ["H", "2e", 0.3687, 0.25, 0.1289], ["H", "2e", 0.3845, 0.25, 0.2865], ["H", "2e", 0.4878, 0.25, 0.58], ["H", "2e", 0.5437, 0.25, 0.8331], ["H", "2e", 0.618, 0.25, 0.4388], ["H", "2e", 0.7172, 0.25, 0.1251], ["H", "2e", 0.8021, 0.25, 0.9723], ["H", "2e", 0.9212, 0.25, 0.406], ["Re", "2e", 0.105, 0.25, 0.7798], ["C", "2e", 0.0757, 0.25, 0.4193], ["C", "2e", 0.195, 0.25, 0.505], ["C", "2e", 0.2771, 0.25, 0.9844], ["C", "2e", 0.3401, 0.25, 0.3505], ["C", "2e", 0.3922, 0.25, 0.5129], ["C", "2e", 0.4143, 0.25, 0.0651], ["C", "2e", 0.4654, 0.25, 0.4348], ["C", "2e", 0.511, 0.25, 0.8998], ["C", "2e", 0.6069, 0.25, 0.0627], ["C", "2e", 0.6546, 0.25, 0.9784], ["Cl", "2e", 0.8599, 0.25, 0.6451], ["Cl", "4f", 0.0558, 0.5082, 0.156], ["Cl", "4f", 0.2798, 0.0097, 0.7217]], "relaxed_in": "r²SCAN+rVV10", "starting_structure": "a measured one from the Crystallography Open Database"}, "ground_state": {"method": "r²SCAN+rVV10", "program": "dft", "energy_above_hull_meV_per_atom": 181, "magnetic_order": "antiferromagnetic"}, "notes_on_the_results": {"notes": ["Electrons: 36.6 mₑ at 20° from the normal to the bc plane, 69 along b and 120 at 20° from c, with a harmonic mean of 60. Their density-of-states mass, with all bands and valleys, is 11.0 mₑ. At the edge's own wavevector, the next band of its spin lies 0.08 eV higher. Among the states within 0.1 eV of the edge, that vertical distance falls to about 0.01 eV.", "Holes: 6.13 mₑ along b, 700 at 7° from the normal to the ab plane and 1600 at 7° from a, with a harmonic mean of 18.2. Their density-of-states mass, with all bands and valleys, is 13.5 mₑ. At the edge's own wavevector, the next band of its spin lies 0.01 eV lower. Among the states within 0.1 eV of the edge, that vertical distance falls to zero.", "The magnetic cell is twice as large as the crystal's primitive cell. That folds the bands, so the next band can be the same one, brought from another wavevector.", "The remaining notes are on the crystal's structure and ground state.", "The ground state's band edges weren't searched for again with spin–orbit coupling, so its gap with that may be too wide."], "on_the_method": {"known_error": "We have no test on magnets or on crystals of molecules or on bands as narrow as its electrons' and holes', whose masses depend strongly on the functional, and whose real carriers often hop as small polarons."}}, "run_times": {"this_property": ["r²SCAN+rVV10 single point with band energies, 6 runs (116 atoms, 30 k-points, spin-polarised): from 81 s (bands at 23 k-points) to 8.0 min (bands at 160 k-points) on 16 vCPUs, summing to 26 min.", "BoltzTraP2, band interpolation and Boltzmann transport (116 atoms, 26 bands, 165 irreducible k-points): 4 s on 4 vCPUs (AMD EPYC).", "Together these used 7.0 vCPU-hours."]}}